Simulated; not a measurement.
{"formula": "Y2Co2AlSn3", "space_group": "Cm", "property": "Mössbauer parameters", "of": {"nucleus": "119Sn"}, "method": {"name": "r²SCAN", "program": "dft", "known_error": "In our tests its isomer shifts missed 27 measured ones by 0.12 mm/s on average, and its splittings were typically a quarter off, and too large for tin(II)."}, "notes": ["The parameters are for atoms at rest. Velocities are for the γ ray of 23.87 keV. The splitting has the sign of eQVzz, for the excited level's tabulated quadrupole moment Q of −132 mb (Stone, IAEA, INDC(NDS)-0833, 2021). A site's number counts its element's sites in the structure's order.", "The isomer shift is against CaSnO₃ or SnO₂, from the density at the nucleus by a straight line that is fitted to the measured shifts of 27 sites. How well it ranks similar crystals hasn't been tested.", "Spin–orbit coupling is left out, which can move the gradients at and beside Sn. In our tests it moved some heavy elements' by next to nothing, and Bi's in Bi₂Se₃ by over half.", "The remaining notes are on the crystal's structure and ground state.", "r²SCAN puts the magnetic metals Cr, Fe and Co too low in energy beside many of their compounds, so one that has been made can seem unstable, most of all where that element is among its competing phases."], "structure": {"cell": {"a": 10.523, "b": 4.186, "c": 7.115, "beta": 89.89}, "sites": [["Y", "2a", 0, 0, 0], ["Y", "2a", 0.1317, 0, 0.516], ["Co", "2a", 0.268, 0, 0.996], ["Co", "2a", 0.8456, 0, 0.5024], ["Al", "2a", 0.7239, 0, 0.8063], ["Sn", "2a", 0.4158, 0, 0.2986], ["Sn", "2a", 0.4155, 0, 0.7074], ["Sn", "2a", 0.7046, 0, 0.1969]], "relaxed_in": "r²SCAN", "starting_structure": "a calculated one from the Open Quantum Materials Database"}, "values": {"sites": {"Sn1": {"isomer_shift_mm_per_s": 1.75, "quadrupole_splitting_mm_per_s": -1.22, "Vzz_1e21_V_per_m2": 14.3, "asymmetry": 0.41, "Vzz_axis": "along a"}, "Sn2": {"isomer_shift_mm_per_s": 1.62, "quadrupole_splitting_mm_per_s": -0.65, "Vzz_1e21_V_per_m2": 7.21, "asymmetry": 0.71, "Vzz_axis": "at 61° to its shortest bond (to Co)"}, "Sn3": {"isomer_shift_mm_per_s": 1.67, "quadrupole_splitting_mm_per_s": -1.42, "Vzz_1e21_V_per_m2": 17.1, "asymmetry": 0.1, "Vzz_axis": "along a"}}, "mean_isomer_shift_mm_per_s": 1.68}, "ground_state": {"method": "r²SCAN", "program": "dft", "energy_above_hull_meV_per_atom": 135, "magnetic_order": "none"}, "notes_on_the_results": {"notes": ["By Löwdin's projections, Sn1's valence shell holds 1.35 s and 2.92 p electrons, of which the p orbital along the axis of Vzz holds 0.87 electrons, and the two across it 1.02 each on average; Sn2's valence shell holds 1.28 s and 2.94 p electrons, of which the p orbital along the axis of Vzz holds 0.95 electrons, and the two across it 1.00 each on average; Sn3's valence shell holds 1.31 s and 2.93 p electrons, of which the p orbital along the axis of Vzz holds 0.86 electrons, and the two across it 1.04 each on average. These counts move charge from anions to cations, so they compare only between sites with like neighbours, and to about 0.03 electron. In our tests an imbalance of under 0.2 electron followed the gradient poorly. In a few test crystals an s electron was worth about +3.6 mm/s of shift, and a p electron −0.4."]}, "run_times": {"this_property": ["r²SCAN single point with electric field gradients, 2 runs (8 atoms): 40 s (1,296 k-points) and 62 s (2,520 k-points) on 16 vCPUs (AMD EPYC).", "r²SCAN single point (8 atoms, 576 k-points): 22 s on 16 vCPUs (AMD EPYC).", "Together these used 33 vCPU-minutes."]}}